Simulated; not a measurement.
{"formula": "GeSi2O6", "space_group": "C2/c", "property": "point defect", "of": {"defect": "F on O's site", "site": ["O", "8f", 0.1145, 0.1161, 0.5543]}, "method": {"name": "HSE06 supercell at one k-point, with the atoms held where r²SCAN left them after a search in PBEsol, and corrected for its size", "program": "VASP 6.6.1, with our DFT code for the band gap and the permittivities, and pydefect 0.10.1 for the correction"}, "notes": ["Only the nearest neighbours are listed, so longer bonds may be left out.", "The remaining notes are on the crystal's structure and ground state.", "The gap in r²SCAN is typically 20 to 30% too narrow, by our tests."], "caution": "Some of these results are doubtful; see the notes after them.", "structure": {"cell": {"a": 10.458, "b": 10.718, "c": 5.202, "beta": 120.38}, "sites": [["Ge", "4e", 0, 0.2088, 0.25], ["Si", "8f", 0.2117, 0.4201, 0.2928], ["O", "8f", 0.1145, 0.1161, 0.5543], ["O", "8f", 0.1092, 0.297, 0.1539], ["O", "8f", 0.1745, 0.4807, 0.5319]], "relaxed_in": "r²SCAN", "starting_structure": "a calculated one from the Alexandria database"}, "values": {"host_band_gap_eV": 6.63, "stable_charges": [1, 0, -1], "transition_levels": [{"charges": "+1/0", "above_valence_band_eV": 4.06, "below_conduction_band_eV": 2.57}, {"charges": "0/-1", "above_valence_band_eV": 4.4, "below_conduction_band_eV": 2.23}]}, "ground_state": {"method": "r²SCAN", "program": "our DFT code", "energy_above_hull_meV_per_atom": 42, "magnetic_order": "none"}, "notes_on_the_results": {"notes": ["Charges from +1 to −1 were calculated, in a supercell of 72 atoms whose images lie 10.5 Å apart. There, at one mean-value k-point, away from Γ, VASP relaxed 14 defect structures with PBEsol, and then, with r²SCAN, the best at each charge that the defect held. A relaxation stops, often at its first step in the second functional, once it is predicted to gain under 4 meV more in the first or 8 meV in the second, and that gain is counted. One that runs out of steps may have up to 50 meV left. The size correction (after Kumagai and Oba) uses a static permittivity of 3.7 to 5.1 by axis. Of three sites it is on the one that is lowest at a charge of +1, by 0.09 and 0.35 eV in PBEsol. Its other charges were started only there, and on another site its levels may differ.", "VASP then ran HSE06 on three of the defect's structures and on the perfect cell, with the atoms held. Those are the states that were stable in r²SCAN or might become so, and the hybrid hasn't tested any other charge. The valence-band top is the perfect cell's highest level, moved by r²SCAN's step from its k-point to the true top, and the gap of 6.6 eV is HSE06's by our DFT code.", "As the Fermi level rises through the gap, the defect's charge goes from +1 to 0, then −1. (+1/0) lies 4.06 eV above the valence-band top and 2.57 eV below the conduction-band bottom. (0/−1) lies 4.40 eV above the valence-band top and 2.23 eV below the conduction-band bottom.", "Counting from the valence-band top, the study from r²SCAN's energies, in the same gap, has (+1/0) at 3.94 eV; (0/−1) at 4.41 eV.", "At a charge of +1, it has 1 Si at 1.73 Å and 1 Ge at 1.94 Å, where O had 1 Si at 1.62 Å and 1 Ge at 1.74 Å. At a charge of 0, with one unpaired electron and 52% of the atoms' spin on one Ge, it has 1 Si at 1.61 Å, where O had 1 Si at 1.62 Å and 1 Ge at 1.74 Å (of which 1 Ge is now 2.54 Å away), and lies 0.6 Å off the site. At a charge of −1, it has 1 Si at 1.66 Å, where O had 1 Si at 1.62 Å and 1 Ge at 1.74 Å (of which 1 Ge is now 2.73 Å away), and lies 1.4 Å off the site.", "HSE06 often makes so wide a gap too narrow, by a few tenths of an eV or, in the widest, by over 2 eV, so levels may lie further from one edge or both than is given, and one just inside the true gap may be missed.", "The remaining notes are on the crystal's structure and ground state.", "The crystal's relaxation moved far from the starting structure."], "on_the_method": {"known_error": "Twenty donors' levels were 0.13 eV from measured ones on average, but the eight deeper than 0.1 eV were 0.3 off and the worst 1.2."}}, "run_times": {"this_property": ["Our DFT code, r²SCAN single point (18 atoms, 45 k-points): 8 s on 4 vCPUs (Intel Xeon 6975P-C).", "Our DFT code, HSE06 single point (18 atoms, 24 k-points): 36 s on 16 vCPUs (AMD EPYC).", "Our DFT code, r²SCAN single point with band energies (18 atoms, 90 k-points, bands at 4 k-points): 16 s on 4 vCPUs (AMD EPYC).", "Our DFT code, r²SCAN DFPT Γ-point phonons, permittivity and Born charges with their ground state (18 atoms, 45 k-points, further k-points of its own for the field's response): 29 s on 16 vCPUs (AMD EPYC).", "pydefect, finite-size charge corrections, 15 runs: 2 to 4 s each on 4 vCPUs (Intel Xeon), summing to 37 s.", "Its runs, timed or not, include those on the perfect crystal, and the semilocal search for the defect's structures."]}}